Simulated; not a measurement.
{"formula": "LiZn(CO3)(OH)", "space_group": "Pmn2_1", "property": "point defect", "of": {"defect": "H vacancy"}, "method": {"name": "r²SCAN supercell at one k-point, searched from several starting structures in PBEsol, corrected for its size, and set against HSE06's band edges", "program": "VASP 6.6.1, with our DFT code for the band edges and the permittivity, and pydefect 0.10.1 for the correction"}, "notes": ["The remaining notes are on the crystal's structure and ground state.", "The gap in r²SCAN is typically 20 to 30% too narrow, by our tests."], "caution": "Some of these results are doubtful; see the notes after them.", "structure": {"cell": {"a": 3.305, "b": 5.292, "c": 9.531}, "sites": [["Li", "2a", 0, 0.1668, 0], ["Zn", "2a", 0, 0.4295, 0.338], ["H", "2a", 0, 0.6283, 0.029], ["C", "2a", 0, 0.9413, 0.2715], ["O", "2a", 0, 0.1485, 0.1996], ["O", "2a", 0, 0.5258, 0.9436], ["O", "2a", 0, 0.728, 0.2079], ["O", "2a", 0, 0.9549, 0.4061]], "relaxed_in": "r²SCAN", "starting_structure": "a calculated one from the Open Quantum Materials Database"}, "values": {"host_band_gap_eV": 5.92, "stable_charges": [1, 0, -1], "transition_levels": [{"charges": "+1/0", "above_valence_band_eV": 0.37, "below_conduction_band_eV": 5.56}, {"charges": "0/-1", "above_valence_band_eV": 2.08, "below_conduction_band_eV": 3.85}], "formation_energy_with_fermi_level_at_valence_band_top_eV": {"+1": 1.63, "0": 1.99, "-1": 4.07}, "formation_energy_with_fermi_level_in_mid_gap_eV": 1.11, "growth_for_these_energies": {"favours_the_defect": "most", "chemical_potentials_from_elements_at_0_K_eV": {"H": -1.07}, "in_equilibrium_with": ["O₂ gas at 1000 K and 1 bar", "solid Li₂CO₃ from the Materials Project", "solid ZnCO₃ from the Materials Project", "solid ZnO from the Materials Project"]}, "opposite_growth": {"chemical_potentials_from_elements_at_0_K_eV": {"H": -0.71}, "in_equilibrium_with": ["H₂ gas at 1000 K and 1 bar"], "adds_to_formation_energy_eV": 0.36}, "unpaired_electrons": {"+1": 0, "0": 1, "-1": 0}, "capture_of_a_carrier": {"charge_before": 0, "captures": "electron", "zero_phonon_line_eV": 3.85, "relaxation_energy_eV": null, "mean_phonon_energy_meV": null, "huang_rhys_factor": null, "classical_barrier_to_nonradiative_capture_eV": null, "emission_peak_if_radiative_eV": null, "emission_width_at_300_K_eV": null}}, "ground_state": {"method": "r²SCAN", "program": "our DFT code", "energy_above_hull_meV_per_atom": 0, "magnetic_order": "none"}, "notes_on_the_results": {"notes": ["Charges from +3 to −1 were calculated, in a supercell of 96 atoms whose images lie 10.6 Å apart. There, at one mean-value k-point, away from Γ, VASP relaxed about 20 defect structures with PBEsol, and then, with r²SCAN, the best at each charge that the defect held. A relaxation stops, often at its first step in the second functional, once it is predicted to gain under 4 meV more in the first or 8 meV in the second, and that gain is counted. One that runs out of steps may have up to 50 meV left. The size correction (after Kumagai and Oba) uses a static permittivity of 4.6 to 7.7 by axis.", "Aligned by the mean electrostatic potential, HSE06's valence-band top lies 0.94 eV below r²SCAN's, and its conduction-band bottom 0.46 eV above r²SCAN's, whose gap is 4.52 eV with the supercell's settings. Unless it is said below, a deep level stays put while those edges move, so its depth changes by that edge's shift.", "At a charge of −1, one Li atom nearby moves 1.5 Å towards the site, and then has 5 O at 1.93 to 2.29 Å. At a charge of 0, with one unpaired electron and 83% of the atoms' spin on one O, its nearest O (at first 0.98 Å away) moves about 0.2 Å outwards. At a charge of +1, one O atom nearby moves 1.1 Å towards the site, and then has 1 C at 1.37 Å, 1 O at 1.47 Å and 1 Li at 2.03 Å, while one other O atom moves 1.0 Å.", "At a charge of 0 the defect can capture an electron from the conduction-band bottom, which frees 3.85 eV. The energy that the atoms then give to phonons is too sensitive to the small forces that were left on the initial structure, so it isn't given, and nor is what follows from it. Any error in HSE06's gap passes into these energies. The final charge also has a metastable structure, and it wasn't tested whether the atoms would pass through that. The electron is taken from its band's edge, though by this method it first traps itself in this crystal, by 0.53 eV, which would lower the zero-phonon line by as much.", "Where this defect's charge is +1, an atom has left its site, or a carrier lies some way off, so the defect has no clear centre. The size correction's point charge is then put at whichever of several places, among the defect's parts, makes the correction largest. One point charge describes so extended a defect only roughly, so that energy and its levels are less sure.", "With the Fermi level at the valence-band top, the formation energy is 3.29 eV at a charge of +3. By these runs that charge is never stable, and in a larger cell the defect may not keep it.", "H₂ and O₂ are taken as no richer than at 1000 K and 1 bar, and all else is at 0 K. With the Fermi level less than 1.86 eV below the conduction-band bottom its energy is below zero, so it would form until it had pushed the Fermi level back.", "The level (+1/0) lies inside r²SCAN's own valence band, and would leave the gap if it moved with that edge to HSE06's. By this method, the last hole at a charge of +1 is bound hardly more deeply, if at all, than one that traps itself in the perfect crystal, which gains 0.85 eV with its self-interaction avoided. So it may belong or pass to the host, and that charge may not be stable. Only the nearest neighbours are listed, so longer bonds may be left out. HSE06 often makes so wide a gap too narrow, by a few tenths of an eV or, in the widest, by over 2 eV, so levels may lie further from one edge or both than is given, and one just inside the true gap may be missed. The edges' error also passes into the formation energies of charged states, and of those with a shallow or localised carrier.", "At positive charges the search also started with the atom that has lost its H bonded to a neighbouring one. Where that left a charge with several likely forms, r²SCAN relaxed each, and chose among them. A lower form that none of the starts leads to isn't ruled out."], "on_the_method": {"known_error": "This sort of defect wasn't checked systematically, but donors' levels deeper than 0.1 eV were 0.4 eV from measured ones on average, and anion vacancies' 0.6 eV; formation energies were 0.5 eV off for Schottky and Frenkel pairs, nearly all in halides, and a like calculation of neutral oxygen vacancies was 0.8 eV off."}}, "run_times": {"this_property": ["Our DFT code, r²SCAN single point (16 atoms, 60 k-points): 9 s on 4 vCPUs (Intel Xeon).", "Our DFT code, HSE06 single point with band energies (16 atoms, 30 k-points, bands at 3 k-points): 36 s on 16 vCPUs (AMD EPYC).", "Our DFT code, r²SCAN single point with band energies (16 atoms, 150 k-points, bands at 4 k-points): 14 s on 4 vCPUs (Intel Xeon).", "Our DFT code, r²SCAN DFPT Γ-point phonons, permittivity and Born charges with their ground state (16 atoms, 60 k-points, further k-points of its own for the field's response): 35 s on 16 vCPUs (AMD EPYC).", "pydefect, finite-size charge corrections, 22 runs: 2 to 4 s each on 4 vCPUs, summing to 66 s.", "Its runs, timed or not, include those on the perfect crystal, and any on an element, but not those behind its hull of competing phases."]}}